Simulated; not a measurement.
{"formula": "CuPdAsSe2", "space_group": "Cmc2_1", "property": "band gap", "method": {"name": "HSE06, without phonons or spin–orbit coupling", "program": "dft", "known_error": "In our tests HSE06 closed several narrow gaps, of up to 0.3 eV, and an optical one of 0.75 eV. A zero can also be false where the real crystal has a lower symmetry."}, "notes": ["The calculation keeps the crystal's symmetry, so it could miss a gap that needs orbitals or charges to order, or atoms to pair."], "values": {"band_gap_eV": 0.0}, "structure": {"cell": {"a": 3.889, "b": 16.486, "c": 6.124}, "sites": [["Cu", "4a", 0, 0.0511, 0], ["Pd", "4a", 0, 0.3206, 0.0154], ["As", "4a", 0, 0.2647, 0.3973], ["Se", "4a", 0, 0.0832, 0.6267], ["Se", "4a", 0, 0.3819, 0.6361]], "relaxed_in": "r²SCAN", "starting_structure": "a calculated one, made by putting other elements into a structure from the Materials Project or the Crystallography Open Database and relaxing it with the learned potential PET-OMat"}, "ground_state": {"method": "r²SCAN", "program": "dft", "energy_above_hull_meV_per_atom": 0, "band_gap_eV": 0.0, "magnetic_order": "none"}, "run_times": {"this_property": ["HSE06 single point with band energies (10 atoms, 135 k-points, bands at 10 k-points): 67 s on 16 vCPUs (Intel Xeon).", "HSE06 single point (10 atoms, 135 k-points): 34 s on 16 vCPUs (AMD EPYC).", "Together these used 27 vCPU-minutes."]}}